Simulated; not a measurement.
{"formula": "Cs2Cu3FeF12", "space_group": "C2/m", "property": "band gap", "method": {"name": "HSE06, without phonons or spin–orbit coupling", "program": "dft", "known_error": "In our tests HSE06 and r²SCAN disagreed on which magnets are half-metals, as on Co₂MnSi and Co₂FeSi, and we have no test of one spin's gap against measurement."}, "notes": ["HSE06 exaggerates a metal's splitting of the spins, and can make a half-metal of one that really has no such gap, or no moments.", "The calculation keeps the crystal's symmetry, so it could miss a gap that needs orbitals or charges to order, or atoms to pair.", "The remaining notes are on the crystal's structure and ground state.", "r²SCAN+U can choose the wrong magnetic order, or give one to a crystal that really has none."], "caution": "The crystal's structure or ground state is in some doubt; see the notes after the results.", "values": {"band_gap_eV": 0.0, "gap_of_one_spin_eV": 4.06, "sizes_of_the_largest_moments_within_atomic_spheres_μB": {"Fe": 4.07, "Cu": 1.07, "F": 0.13}}, "structure": {"cell": {"a": 12.278, "b": 7.284, "c": 7.438, "beta": 124.67}, "sites": [["Cs", "4i", 0.3818, 0, 0.6397], ["Cu", "2a", 0, 0, 0], ["Cu", "4e", 0.25, 0.25, 0], ["Fe", "2c", 0, 0, 0.5], ["F", "4i", 0.0834, 0, 0.3498], ["F", "4i", 0.3184, 0, 0.0573], ["F", "8j", 0.1216, 0.1941, 0.6889], ["F", "8j", 0.1246, 0.1898, 0.0626]], "relaxed_in": "r²SCAN+U (U = 2.5 eV on Fe)", "starting_structure": "a calculated one from the Open Quantum Materials Database"}, "ground_state": {"method": "r²SCAN+U", "program": "dft", "energy_above_hull_meV_per_atom": 0, "band_gap_eV": 0.0, "magnetic_order": "ferrimagnetic"}, "notes_on_the_results": {"notes": ["The bands touch, cross or nearly do, so any gap is under 0.05 eV.", "The band edges aren't followed once the gap has closed, so how far the bands overlap or have crossed is unknown.", "It is a half-metal in HSE06: the minority spin has a gap of 4.06 eV, with the Fermi level about 1.2 eV above the gap's lower edge.", "In r²SCAN+U it is a half-metal too.", "The remaining notes are on the crystal's structure and ground state.", "The crystal's relaxation began in space group R-3m with 18 atoms in the primitive cell, and didn't keep that symmetry.", "The crystal comes out as a metal with its U, which suits insulators: a U favours moments, and an order of charges or orbitals that would open a gap can be missed."]}, "run_times": {"this_property": ["HSE06 single point with band energies, 2 runs (18 atoms, 60 k-points, bands at 7 k-points, spin-polarised): 87 s to 1.7 min each on 16 vCPUs (Intel Xeon).", "PBEsol+U single point, 2 runs (18 atoms, 2×2×2 k-mesh, spin-polarised): 11 to 15 s each on 4 vCPUs (Intel Xeon).", "PBEsol+U search for the lowest filling of the orbitals (18 atoms, 2×2×2 k-mesh, spin-polarised, light settings): 20 s on 4 vCPUs (Intel Xeon).", "Together these used 53 vCPU-minutes."]}}